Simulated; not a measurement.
{"formula": "PtRhTe3", "space_group": "R-3m", "property": "band gap", "method": {"name": "HSE06, without phonons or spin–orbit coupling", "program": "dft", "known_error": "In our tests HSE06 closed several narrow gaps, of up to 0.3 eV, and an optical one of 0.75 eV. A zero can also be false where the real crystal has a lower symmetry."}, "notes": ["The calculation keeps the crystal's symmetry, so it could miss a gap that needs orbitals or charges to order, or atoms to pair."], "values": {"band_gap_eV": 0.0, "band_gap_with_spin_orbit_eV": null}, "structure": {"cell": {"a": 3.945, "c": 52.447}, "sites": [["Pt", "6c", 0, 0, 0.1526], ["Rh", "6c", 0, 0, 0.0511], ["Te", "6c", 0, 0, 0.2566], ["Te", "6c", 0, 0, 0.3583], ["Te", "6c", 0, 0, 0.462]], "relaxed_in": "r²SCAN+rVV10", "starting_structure": "a calculated one, made by putting other elements into a structure from the Materials Project or the Crystallography Open Database and relaxing it with the learned potential PET-OMat"}, "ground_state": {"method": "r²SCAN+rVV10", "program": "dft", "energy_above_hull_meV_per_atom": 30, "band_gap_eV": 0.0, "band_gap_with_spin_orbit_eV": 0.0, "magnetic_order": "none"}, "notes_on_the_results": {"notes": ["HSE06 with spin–orbit coupling wasn't run, since so plain a metal would have no gap with it either."]}, "run_times": {"this_property": ["HSE06 single point with band energies (10 atoms, 100 k-points, bands at 8 k-points): 1.7 min on 16 vCPUs (Intel Xeon).", "HSE06 single point (10 atoms, 100 k-points): 29 s on 16 vCPUs (Intel Xeon).", "Together these used 35 vCPU-minutes."]}}